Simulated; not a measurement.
{"formula": "BaZrSe3", "space_group": "P6_3/mmc", "property": "Seebeck coefficient against doping and temperature", "of": {"carriers": "electrons"}, "method": {"name": "Boltzmann equation at a constant relaxation time, on r²SCAN's bands with spin–orbit coupling and without rVV10", "program": "The DFT code and BoltzTraP2 26.3.1", "known_error": "In our tests on six undoped semimetals at 300 K, it had the wrong sign in four, and missed the measured coefficients by 9 to 177 μV/K. In later tests with the DFT code on ScAs and WSi₂, whose bands overlap by over 1 eV, it had the right signs, and missed their small coefficients by up to 7 μV/K. In our tests on 18 doped crystals with gaps under 1 eV in r²SCAN, it missed 76 measured coefficients by 24 μV/K in the median, and nine in ten by under 100."}, "notes": ["BoltzTraP2 interpolated the bands from 139 k-points that symmetry leaves distinct, and misses further points near the edges by about 3 meV.", "Each mass is that of one parabolic band with as many electrons and the same conductivity or Seebeck coefficient. Those are of the electrons alone, and count the undoped crystal's own among them.", "The values without an axis are for grains of all orientations side by side.", "While one sign of carrier conducts, the coefficient depends on how the relaxation time changes with energy, and not on its length. The second set of values has scattering in proportion to the density of states, which in doped crystals missed measurements by more, nearly always falling short, and sometimes had the wrong sign.", "Doping only moves the Fermi level in the static crystal's bands, which is crude at 10²¹ per cm³. Phonon drag and polarons are left out, and whether the crystal can be so doped or so heated isn't calculated.", "The remaining notes are on the crystal's structure and ground state.", "A real form can lie above another if it is made at high pressure or temperature. DFT can also misrank two forms, as r²SCAN puts rutile above anatase, and hcp Co above bcc."], "caution": "Some of these results are doubtful; see the notes after them.", "structure": {"cell": {"a": 7.161, "c": 6.389}, "sites": [["Ba", "2c", "1/3", "2/3", 0.25], ["Zr", "2a", 0, 0, 0], ["Se", "6h", 0.8268, 0.6536, 0.25]], "relaxed_in": "r²SCAN+rVV10", "starting_structure": "a calculated one from the Materials Project"}, "values": {"net_doping_per_cm3": [1e+18, 1e+19, 1e+20, 1e+21], "seebeck_coefficient_microvolt_per_K": {"300 K": [19, -45, -116, -29], "600 K": [2, -15, -122, -55], "900 K": [4, -4, -66, -74]}, "seebeck_coefficient_with_scattering_by_density_of_states_microvolt_per_K": {"300 K": [-3, -18, -70, -20], "600 K": [-42, -47, -77, -46], "900 K": [-59, -61, -78, -67]}, "seebeck_coefficient_by_axis_microvolt_per_K": {"a": {"300 K": [77, 22, -87, -6], "600 K": [100, 87, -35, -19], "900 K": [131, 126, 68, -29]}, "c": {"300 K": [-188, -219, -143, -36], "600 K": [-179, -187, -198, -66], "900 K": [-170, -172, -186, -86]}}, "conductivity_over_relaxation_time_1e18_per_ohm_m_s": {"300 K": [1.2, 1.3, 4.5, 41], "600 K": [4.3, 4.3, 5.9, 40], "900 K": [9.0, 9.1, 9.9, 38]}, "conductivity_over_relaxation_time_by_axis_1e18_per_ohm_m_s": {"a": {"300 K": [1.4, 1.4, 3.3, 15], "600 K": [4.1, 4.0, 4.2, 14], "900 K": [7.8, 7.7, 7.0, 13]}, "c": {"300 K": [0.8, 1.0, 6.7, 95], "600 K": [4.5, 4.8, 9.4, 92], "900 K": [11, 12, 16, 90]}}, "undoped_seebeck_coefficient_microvolt_per_K": {"300 K": 26, "600 K": 4, "900 K": 4}, "undoped_seebeck_coefficient_with_scattering_by_density_of_states_microvolt_per_K": {"300 K": -1, "600 K": -41, "900 K": -59}, "undoped_seebeck_coefficient_by_axis_microvolt_per_K": {"a": {"300 K": 83, "600 K": 102, "900 K": 132}, "c": {"300 K": -183, "600 K": -178, "900 K": -169}}, "undoped_conductivity_over_relaxation_time_1e18_per_ohm_m_s": {"300 K": 1.2, "600 K": 4.3, "900 K": 9.0}, "undoped_conductivity_over_relaxation_time_by_axis_1e18_per_ohm_m_s": {"a": {"300 K": 1.5, "600 K": 4.2, "900 K": 7.8}, "c": {"300 K": 0.78, "600 K": 4.5, "900 K": 11}}, "undoped_carriers_of_each_sign_per_cm3": {"300 K": 1.2e+19, "600 K": 5e+19, "900 K": 1.2e+20}, "fermi_level_above_the_conduction_band_bottom_eV": {"300 K": [0.01, 0.02, 0.09, 0.34], "600 K": [0.02, 0.02, 0.08, 0.34], "900 K": [0.03, 0.04, 0.07, 0.33]}, "conductivity_mass_in_electron_masses": {"300 K": [0.6, 0.61, 0.64, 0.68], "600 K": [0.63, 0.63, 0.63, 0.71], "900 K": [0.65, 0.65, 0.65, 0.74]}, "seebeck_mass_in_electron_masses": {"300 K": [0.87, 0.89, 0.97, 0.96], "600 K": [1.0, 1.0, 1.0, 0.93], "900 K": [1.0, 1.0, 1.0, 0.87]}, "highest_power_factor_over_relaxation_time_1e10_W_per_m_K2_s": {"300 K": 7.6, "600 K": 20, "900 K": 27}, "doping_at_that_power_factor_per_cm3": {"300 K": 4e+20, "600 K": 4e+20, "900 K": 6e+20}, "seebeck_coefficient_at_that_power_factor_microvolt_per_K": {"300 K": -65, "600 K": -107, "900 K": -106}, "with_a_coefficient_of_at_least_100_microvolt_per_K": {"highest_power_factor_over_relaxation_time_1e10_W_per_m_K2_s": {"300 K": 6.3}, "doping_at_that_power_factor_per_cm3": {"300 K": 1e+20}, "seebeck_coefficient_at_that_power_factor_microvolt_per_K": {"300 K": -102}}, "gap_of_these_bands_eV": 0.0}, "ground_state": {"method": "r²SCAN+rVV10", "program": "dft", "energy_above_hull_meV_per_atom": 76, "magnetic_order": "none"}, "notes_on_the_results": {"notes": ["The undoped crystal's own electrons and holes change the coefficient by 10 μV/K or more up to 10¹⁹ per cm³ at 300 K, up to 10²⁰ at 600 K and up to 10²⁰ at 900 K, and the second set's often at heavier doping and lower temperature too. Those values, of which some even have their sign reversed, hang on the gap, and on giving electrons and holes the same relaxation time. r²SCAN can close a real gap. HSE06 gives these bands a gap of 0.02 eV.", "The bands have next to no gap or overlap, against a gap or overlap of under 0.05 eV without spin–orbit coupling. A narrow gap or an overlap can change much with the method, and these results with it.", "Within 0.3 eV of their bottom, the conduction bands have minima at a point near k = (0, 0, 0.12) (2 valleys). Here k is in the reciprocal axes of the conventional cell. Valleys with a barrier of under 15 meV between them count as one.", "If the real crystal has a gap, even HSE06 may leave it too narrow or closed, since the structure was relaxed without one, which can move the bonds that set it.", "The undoped values hang on the gap, and the coefficient above all on the assumption that electrons and holes have the same relaxation time. At 300, 600 and 900 K the two sets disagree even in its sign, so the bands alone don't settle it.", "The highest power factor is sought among the dopings of 10¹⁷ to 10²¹ per cm³ that give the coefficient the carriers' own sign, and leave the Fermi level within 0.5 eV of the gap. At 300 K its coefficient is under 100 μV/K in size, so the carriers' own conduction of heat would leave a poor thermoelectric.", "The remaining notes are on the crystal's structure and ground state.", "The crystal lies 76 meV per atom above another structure of this formula, one from the Materials Project in space group Pnma.", "The ground state's bands, in r²SCAN+rVV10, touch or overlap only slightly, and that functional can close a real gap."]}, "run_times": {"this_property": ["r²SCAN single point, 3 runs (10 atoms): from 11 s (4×4×4 k-mesh) to 20 s (392 k-points) on 4 vCPUs (AMD EPYC), summing to 46 s.", "r²SCAN single point with band energies, 2 runs (10 atoms, 6×6×6 k-mesh): 12 s (bands at 93 k-points) and 14 s (bands at 224 k-points) on 16 vCPUs (AMD EPYC).", "r²SCAN single point with band energies, 2 runs (10 atoms, 6×6×6 k-mesh): 18 s (bands at 17 k-points) and 19 s (bands at 6 k-points) on 4 vCPUs (AMD EPYC).", "r²SCAN+SOC single point with band energies, 4 runs (10 atoms, 252 k-points): from 18 s (bands at 5 k-points) to 40 s (bands at 78 k-points) on 16 vCPUs (AMD EPYC), summing to 1.9 min.", "BoltzTraP2, band interpolation and Boltzmann transport (10 atoms, 7 bands, 139 irreducible k-points): 8 s on 4 vCPUs (AMD EPYC).", "BoltzTraP2, band interpolation and search for valleys (10 atoms, 7 bands, 139 irreducible k-points): 8 s on 4 vCPUs (AMD EPYC).", "Together these used 44 vCPU-minutes."]}}